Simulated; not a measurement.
{"formula": "Nb5W2", "space_group": "I4/mmm", "property": "relaxed structure and formation energy", "method": {"name": "r²SCAN", "program": "dft", "known_error": "On alloys and other crystals with few anions or none in our tests, it missed measured formation enthalpies by 0.05 eV per atom and volumes by 1.5% on average. Its competing phases and elements may have used one too. Put on one zero, their energies agreed within 0.13 meV per atom in nine of ten, but about one magnetic run in fifty ended in another state."}, "notes": ["A learned potential took the relaxation's first steps, and DFT finished it. No distortion of lower symmetry was looked for, except any that an order of spins or orbitals brings, so the crystal may be unstable against one.", "The values with spin–orbit coupling rest on a further run, with no atom moved. All the others leave it out.", "The hull is built from a list of measured and predicted phases of these elements, in the same method. Most of those were relaxed by a learned potential and then loosely by DFT, which in a few left the potential's cell as it was.", "In our tests the cohesive energies of 22 transition metals missed by 0.4 eV per atom on average, and a compound carries its elements' errors in proportion.", "The states at the Fermi level are averaged over about 0.1 eV.", "A label such as Nb1 counts that element's sites, in the structure's order.", "The formation energy is relative to bcc Nb and bcc W.", "Our list of phases has no other structure of this formula, so none was compared."], "structure": {"cell": {"a": 3.246, "c": 22.97}, "sites": [["Nb", "2a", 0, 0, 0], ["Nb", "4e", 0, 0, 0.1459], ["Nb", "4e", 0, 0, 0.4272], ["W", "4e", 0, 0, 0.2833]], "relaxed_in": "r²SCAN", "before_relaxation": {"source": "a calculated one from the Alexandria database", "space_group": "I4/mmm", "cell": {"a": 3.258, "c": 23.103}, "sites": [["Nb", "2a", 0, 0, 0], ["Nb", "4e", 0, 0, 0.1459], ["Nb", "4e", 0, 0, 0.4272], ["W", "4e", 0, 0, 0.2834]]}}, "values": {"formation_energy_eV_per_atom": -0.015, "energy_above_hull_meV_per_atom": 19, "cohesive_energy_eV_per_atom": 6.89, "band_gap_eV": 0.0, "states_at_fermi_level_per_eV_per_atom": 0.97, "unenhanced_sommerfeld_coefficient_mJ_per_K2_per_mol_of_atoms": 2.3, "density_g_per_cm3": 11.42, "volume_Å3_per_atom": 17.29, "magnetic_order": "none", "formation_energy_with_spin_orbit_eV_per_atom": -0.008, "band_gap_with_spin_orbit_eV": 0.0, "states_at_fermi_level_with_spin_orbit_per_eV_per_atom": 0.99, "dimensions_of_bonding": 3, "is_polar": false, "nearest_neighbours_Å": {"W–W": 2.76, "Nb–W": 2.81, "Nb–Nb": 2.84}, "neighbours": {"Nb1": "14 Nb (8 at 2.84, 4 at 3.25 and 2 at 3.35 Å)", "Nb2": "5 W (4 at 2.81 and 1 at 3.16 Å) and 9 Nb (4 at 2.84, 4 at 3.25 and 1 at 3.35 Å)", "Nb3": "13 Nb (8 at 2.84, 4 at 3.25 and 1 at 3.34 Å) and 1 W at 3.31 Å", "W": "8 W (4 at 2.76 and 4 at 3.25 Å) and 6 Nb (4 at 2.81, 1 at 3.16 and 1 at 3.31 Å)"}, "lowest_mixture_of_other_formulas": [{"formula": "NbW", "space_group": "Fd-3m", "share_of_atoms": 0.571, "formation_energy_eV_per_atom": -0.058, "structure_is_from": "OQMD"}, {"formula": "Nb", "share_of_atoms": 0.429}], "energy_above_that_mixture_meV_per_atom": 19}, "notes_on_the_results": {"notes": ["The relaxed crystal is itself among the listed phases, one from Alexandria.", "No lower state came from starting with parallel or opposed spins."]}, "run_times": {"relaxation_and_ground_state": ["The learned potential PET-MAD, first guess at the structure, which DFT may not use (7 atoms): 20 s on 4 vCPUs (AMD EPYC).", "r²SCAN single point, 20 runs: from 7 s (7 atoms, 81 k-points, spin-polarised) to 52 s (14 atoms, 128 k-points, spin-polarised, light settings) on 4 vCPUs (AMD EPYC), summing to 4.9 min.", "r²SCAN relaxation (7 atoms, 288 k-points, 6 steps): 14 s on 4 vCPUs (AMD EPYC).", "r²SCAN relaxation (7 atoms, 675 k-points, 5 steps): 6 s on 16 vCPUs (AMD EPYC).", "r²SCAN single point with band energies (7 atoms, 400 k-points, bands at 157 k-points): 12 s on 4 vCPUs (AMD EPYC).", "r²SCAN single point with density of states (7 atoms, 243 k-points, 1,944-point k-mesh for the density of states): 14 s on 4 vCPUs (AMD EPYC).", "r²SCAN+SOC single point with density of states (7 atoms, 243 k-points, 1,944-point k-mesh for the density of states): 8 s on 16 vCPUs (AMD EPYC).", "Together these used 27 vCPU-minutes."]}}